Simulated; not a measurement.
{"formula": "Ni2Al5", "space_group": "C2/c", "property": "Bader charges", "method": {"name": "r²SCAN, with Bader's analysis of the density", "program": "our DFT code", "known_error": "In our tests on over 100 crystals, our DFT code's and VASP's mean charges of an element differed by 0.01 e in the median, and by about 0.3 e at most, in perchlorates, where our DFT code's match a calculation with all the electrons."}, "notes": ["Sites are numbered by element in the order of the structure's list, and are given only where an element's atoms differ by 0.05 e or more.", "A Bader charge is not an oxidation state: in a salt it's usually smaller, and in an alloy it also counts how the atoms share the space.", "Our own script averages the atoms' charges, and gives any maximum of the density on a bond between two like atoms of a non-metal or metalloid to those atoms.", "Electrons between the atoms, as in an electride, count as an atom's unless the density has a maximum there."], "caution": "The crystal's structure or ground state is in some doubt; see the notes after the results.", "values": {"mean_charges_e": {"Ni": -3.84, "Al": 1.53}, "charges_of_unlike_sites_e": {"Al1": 1.68, "Al2": 1.43, "Al3": 1.56}, "mean_basin_volumes_Å3": {"Ni": 27.9, "Al": 8.6}}, "structure": {"cell": {"a": 12.717, "b": 4.695, "c": 6.797, "beta": 102.52}, "sites": [["Ni", "8f", 0.1064, 0.1799, 0.0781], ["Al", "4e", 0, 0.8568, 0.25], ["Al", "8f", 0.0883, 0.3426, 0.4306], ["Al", "8f", 0.2184, 0.1141, 0.8223]], "relaxed_in": "r²SCAN", "starting_structure": "a calculated one from the Alexandria database"}, "ground_state": {"method": "r²SCAN", "program": "our DFT code", "energy_above_hull_meV_per_atom": 46, "magnetic_order": "none"}, "notes_on_the_results": {"notes": ["The remaining notes are on the crystal's structure and ground state.", "Another structure of this formula, one built by analogy with a form of Co₂Al₅, in space group P6_3/mmc, lies 14 meV per atom below the crystal."]}, "run_times": {"this_property": ["Our DFT code, r²SCAN single point with Bader charges (14 atoms, 512 k-points): 26 s on 16 vCPUs (AMD EPYC)."]}}